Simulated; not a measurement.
{"material": "monolayer PtTe₂ on Co(0001)", "family": "contacts to monolayer semiconductors", "design": {"channel": "1T-PtTe2", "contact": "Co", "face": null}, "system": "monolayer PtTe₂ on Co(0001)", "channel": "PtTe₂", "contact": "Co", "contact_structure": "hcp", "contact_face": "(0001)", "method": "One unstrained sheet on a slab of the contact, relaxed in r²SCAN+rVV10 by our DFT code, with 0.1 eV of Gaussian smearing, from a structure that the learned potential PET-MAD had chosen and relaxed. The free sheet's HSE06 band edges, with spin–orbit shifts from r²SCAN in VASP, are placed by the electrostatic potential at the sheet's innermost atoms. The values are the cells' weighted mean.", "check_against_measurements": {"summary": "Against published spectra of 18 monolayers on clean conductors (such as those of Bruix et al.), hole barriers were 0.20 eV off (root mean square, and 0.64 at worst), and the change from one channel to another 0.13 eV off, while three monolayer transistors' electron barriers (Xing et al. and Liu et al.) were 0.16 to 0.63 eV under the calculated ones. The change from one contact to another is much less sure: in those spectra it was 0.23 eV off, no better than predicting no change (0.20), and in devices, mostly of thicker flakes that were calculated as one sheet, it was 0.34 eV off against 0.42, a gain that rests on one laboratory's series, with only 5 of 14 large calculated changes measured at half their size or more. One more measured contact gave no result, as its relaxation didn't settle. A later comparison, with one spectrum each of MoSSe, WSSe, PtTe₂, phosphorene, arsenene and PbI₂ (such as that of Sakano et al.), was worse: their hole barriers were 0.38 eV off (0.73 for phosphorene), and a change of channel 0.41 eV, against 0.73 for predicting none. Beyond those, only the dichalcogenides of Mo and W, PtSe₂, InSe and GaSe were compared. The other properties, the metallic compounds and most of the other contacts weren't.", "properties": {"electron barrier": {"bar": "missed, with an error of 0.23 eV in a change of contact in spectra, against 0.20 for predicting no change, though it met the bar in devices and, over all the spectra, for a change of channel", "least_change_taken_as_resolved": "0.45 eV"}, "hole barrier": {"bar": "missed, with an error of 0.23 eV in a change of contact in spectra, against 0.20 for predicting no change, though it met the bar in devices and, over all the spectra, for a change of channel", "least_change_taken_as_resolved": "0.45 eV"}}, "failed": {"a barrier's change between two contacts, against spectra": "an error in a change of 0.23 eV, against a bar of 0.40 and 0.20 for predicting no change, though it beat that against devices"}}, "limits": "This is an ideal, clean and static contact to an undoped sheet, unlike a metal that is evaporated straight onto one. The free sheet's edges are moved rigidly, which leaves out the contact's screening of the gap and the mixing of their states. Barriers read from transistors can be far lower. Only pure Fe, Co and Ni have spin, and no charge density wave is looked for, though a contact's free top layer can relax into one. The sheet can shift one thin slab's work function by up to about 0.3 eV.", "caution": "Some of these results are doubtful; see the notes after them.", "definitions": "The electron barrier is the sheet's conduction edge less the Fermi level, and the hole barrier the Fermi level less its valence edge. The spacing is between the two facing planes of atoms. The work of separation parts the two without letting either relax.", "free_sheet": {"structure": "1T", "lattice_A": [3.959, 3.959], "ionisation_energy_eV": 4.578, "electron_affinity_eV": 3.926}, "values": {"electron_barrier_eV": 0.917, "hole_barrier_eV": -0.266, "work_function_of_slab_underside_eV": 5.236, "vacuum_level_change_on_adding_sheet_eV": -0.565, "rigid_work_of_separation_J_per_m2": 1.496, "spacing_between_outer_planes_A": 2.404}, "cells": [{"contact_thickness": "5 planes", "contact_strains": [-0.0247, -0.0247], "area_A2": 95.0, "weight": 0.5, "values": {"electron_barrier_eV": 0.929, "hole_barrier_eV": -0.278, "work_function_of_slab_underside_eV": 5.223, "vacuum_level_change_on_adding_sheet_eV": -0.544, "rigid_work_of_separation_J_per_m2": 1.477, "spacing_between_outer_planes_A": 2.403}, "largest_force_eV_per_A": 0.099, "structure_from_learned_potential": {"cell_A": [[-1.979, 10.285, 0.0], [-7.917, -6.856, 0.0], [0.0, 0.0, 26.981]], "symbols": ["Te", "Pt", "Te", "Te", "Pt", "Te", "Te", "Pt", "Te", "Te", "Pt", "Te", "Te", "Pt", "Te", "Te", "Pt", "Te", "Te", "Pt", "Te", "Co", "Co", "Co", "Co", "Co", "Co", "Co", "Co", "Co", "Co", "Co", "Co", "Co", "Co", "Co", "Co", "Co", "Co", "Co", "Co", "Co", "Co", "Co", "Co", "Co", "Co", "Co", "Co", "Co", "Co", "Co", "Co", "Co", "Co", "Co", "Co", "Co", "Co", "Co", "Co", "Co", "Co", "Co", "Co", "Co", "Co", "Co", "Co", "Co", "Co", "Co", "Co", "Co", "Co", "Co", "Co", "Co", "Co", "Co", "Co", "Co", "Co", "Co", "Co", "Co", "Co", "Co", "Co", "Co", "Co", "Co", "Co", "Co", "Co", "Co", "Co", "Co", "Co", "Co", "Co", "Co", "Co", "Co", "Co", "Co", "Co", "Co", "Co", "Co", "Co", "Co", "Co", "Co", "Co", "Co"], "positions_A": [[-12.727, -1.943, 19.981], [-12.721, 0.364, 18.572], [-10.755, -0.762, 17.122], [-14.715, 1.524, 19.981], [-14.702, 3.782, 18.515], [-12.73, 2.624, 17.118], [-10.72, 1.514, 19.976], [-10.747, 3.788, 18.536], [-8.742, 2.683, 17.011], [-12.714, 4.941, 19.947], [-12.719, 7.228, 18.541], [-10.734, 6.077, 16.99], [-6.783, 1.508, 19.906], [-6.773, 3.796, 18.516], [-4.771, 2.617, 17.012], [-8.774, 4.936, 19.95], [-8.756, 7.217, 18.544], [-6.759, 6.08, 17.124], [-10.741, 8.355, 19.951], [-10.749, 10.654, 18.515], [-8.798, 9.495, 17.013], [-7.397, -4.509, 14.79], [-5.102, -3.788, 14.772], [-6.867, -2.159, 14.794], [-8.638, -0.548, 14.787], [-4.569, -1.442, 14.768], [-6.346, 0.186, 14.771], [-8.125, 1.795, 14.77], [-2.291, -0.723, 14.771], [-4.06, 0.911, 14.789], [-5.842, 2.531, 14.768], [-7.612, 4.148, 14.788], [0.003, -0.009, 14.793], [-1.769, 1.624, 14.788], [-3.55, 3.251, 14.795], [-5.319, 4.882, 14.767], [-1.251, 3.968, 14.79], [-3.022, 5.595, 14.772], [-4.789, 7.217, 14.748], [-2.504, 7.928, 14.768], [-7.813, -3.188, 12.858], [-5.521, -2.466, 12.858], [-7.292, -0.842, 12.858], [-9.063, 0.782, 12.858], [-5.0, -0.12, 12.858], [-6.771, 1.504, 12.858], [-8.542, 3.128, 12.858], [-2.708, 0.601, 12.858], [-4.48, 2.225, 12.858], [-6.25, 3.849, 12.858], [-6.042, -4.812, 12.858], [-0.417, 1.323, 12.858], [-2.188, 2.947, 12.858], [-3.959, 4.571, 12.858], [-5.73, 6.195, 12.858], [-1.667, 5.293, 12.858], [-3.438, 6.917, 12.858], [-3.229, -1.744, 12.858], [-2.917, 9.262, 12.858], [-7.396, -4.511, 10.885], [-5.104, -3.789, 10.885], [-6.875, -2.165, 10.885], [-8.646, -0.541, 10.885], [-4.584, -1.444, 10.885], [-6.355, 0.18, 10.885], [-8.126, 1.804, 10.885], [-2.292, -0.722, 10.885], [-4.063, 0.902, 10.885], [-5.834, 2.526, 10.885], [-7.605, 4.15, 10.885], [0.0, 0.0, 10.885], [-1.771, 1.624, 10.885], [-3.542, 3.248, 10.885], [-5.313, 4.872, 10.885], [-1.25, 3.97, 10.885], [-3.021, 5.593, 10.885], [-4.792, 7.217, 10.885], [-2.5, 7.939, 10.885], [-7.813, -3.188, 8.916], [-5.521, -2.466, 8.916], [-7.292, -0.842, 8.916], [-9.063, 0.782, 8.916], [-5.0, -0.12, 8.916], [-6.771, 1.504, 8.916], [-8.542, 3.128, 8.916], [-2.708, 0.601, 8.916], [-4.48, 2.225, 8.916], [-6.25, 3.849, 8.916], [-6.042, -4.812, 8.916], [-0.417, 1.323, 8.916], [-2.188, 2.947, 8.916], [-3.959, 4.571, 8.916], [-5.73, 6.195, 8.916], [-1.667, 5.293, 8.916], [-3.438, 6.917, 8.916], [-3.229, -1.744, 8.916], [-2.917, 9.262, 8.916], [-7.396, -4.511, 7.0], [-5.104, -3.789, 7.0], [-6.875, -2.165, 7.0], [-8.646, -0.541, 7.0], [-4.584, -1.444, 7.0], [-6.355, 0.18, 7.0], [-8.126, 1.804, 7.0], [-2.292, -0.722, 7.0], [-4.063, 0.902, 7.0], [-5.834, 2.526, 7.0], [-7.605, 4.15, 7.0], [0.0, 0.0, 7.0], [-1.771, 1.624, 7.0], [-3.542, 3.248, 7.0], [-5.313, 4.872, 7.0], [-1.25, 3.97, 7.0], [-3.021, 5.593, 7.0], [-4.792, 7.217, 7.0], [-2.5, 7.939, 7.0]]}, "structure_after_dft": {"cell_A": [[-1.979, 10.285, 0.0], [-7.917, -6.856, 0.0], [0.0, 0.0, 26.981]], "symbols": ["Te", "Pt", "Te", "Te", "Pt", "Te", "Te", "Pt", "Te", "Te", "Pt", "Te", "Te", "Pt", "Te", "Te", "Pt", "Te", "Te", "Pt", "Te", "Co", "Co", "Co", "Co", "Co", "Co", "Co", "Co", "Co", "Co", "Co", "Co", "Co", "Co", "Co", "Co", "Co", "Co", "Co", "Co", "Co", "Co", "Co", "Co", "Co", "Co", "Co", "Co", "Co", "Co", "Co", "Co", "Co", "Co", "Co", "Co", "Co", "Co", "Co", "Co", "Co", "Co", "Co", "Co", "Co", "Co", "Co", "Co", "Co", "Co", "Co", "Co", "Co", "Co", "Co", "Co", "Co", "Co", "Co", "Co", "Co", "Co", "Co", "Co", "Co", "Co", "Co", "Co", "Co", "Co", "Co", "Co", "Co", "Co", "Co", "Co", "Co", "Co", "Co", "Co", "Co", "Co", "Co", "Co", "Co", "Co", "Co", "Co", "Co", "Co", "Co", "Co", "Co", "Co", "Co"], "positions_A": [[-12.726, -1.946, 20.177], [-12.719, 0.362, 18.778], [-10.759, -0.784, 17.347], [-14.715, 1.523, 20.177], [-14.689, 3.786, 18.725], [-12.704, 2.632, 17.346], [-10.716, 1.511, 20.175], [-10.738, 3.794, 18.745], [-8.748, 2.658, 17.263], [-12.706, 4.928, 20.156], [-12.718, 7.216, 18.746], [-10.74, 6.077, 17.233], [-6.781, 1.505, 20.126], [-6.782, 3.801, 18.727], [-4.8, 2.633, 17.266], [-8.765, 4.949, 20.156], [-8.764, 7.22, 18.745], [-6.774, 6.096, 17.348], [-10.752, 8.352, 20.156], [-10.747, 10.642, 18.725], [-8.773, 9.51, 17.266], [-7.4, -4.504, 14.903], [-5.101, -3.794, 14.905], [-6.871, -2.156, 14.899], [-8.646, -0.551, 14.89], [-4.588, -1.442, 14.875], [-6.362, 0.186, 14.894], [-8.117, 1.809, 14.894], [-2.298, -0.721, 14.904], [-4.054, 0.908, 14.89], [-5.833, 2.518, 14.894], [-7.613, 4.155, 14.89], [0.005, -0.006, 14.899], [-1.763, 1.624, 14.902], [-3.549, 3.248, 14.899], [-5.311, 4.868, 14.874], [-1.253, 3.964, 14.902], [-3.017, 5.6, 14.904], [-4.791, 7.218, 14.857], [-2.496, 7.944, 14.875], [-7.813, -3.188, 12.906], [-5.521, -2.466, 12.906], [-7.292, -0.842, 12.906], [-9.063, 0.782, 12.906], [-5.0, -0.12, 12.906], [-6.771, 1.504, 12.906], [-8.542, 3.128, 12.906], [-2.708, 0.601, 12.906], [-4.48, 2.225, 12.906], [-6.25, 3.849, 12.906], [-6.042, -4.812, 12.906], [-0.417, 1.323, 12.906], [-2.188, 2.947, 12.906], [-3.959, 4.571, 12.906], [-5.73, 6.195, 12.906], [-1.667, 5.293, 12.906], [-3.438, 6.917, 12.906], [-3.229, -1.744, 12.906], [-2.917, 9.262, 12.906], [-7.396, -4.511, 10.847], [-5.104, -3.789, 10.847], [-6.875, -2.165, 10.847], [-8.646, -0.541, 10.847], [-4.584, -1.444, 10.847], [-6.355, 0.18, 10.847], [-8.126, 1.804, 10.847], [-2.292, -0.722, 10.847], [-4.063, 0.902, 10.847], [-5.834, 2.526, 10.847], [-7.605, 4.15, 10.847], [0.0, 0.0, 10.847], [-1.771, 1.624, 10.847], [-3.542, 3.248, 10.847], [-5.313, 4.872, 10.847], [-1.25, 3.97, 10.847], [-3.021, 5.593, 10.847], [-4.792, 7.217, 10.847], [-2.5, 7.939, 10.847], [-7.813, -3.188, 8.791], [-5.521, -2.466, 8.791], [-7.292, -0.842, 8.791], [-9.063, 0.782, 8.791], [-5.0, -0.12, 8.791], [-6.771, 1.504, 8.791], [-8.542, 3.128, 8.791], [-2.708, 0.601, 8.791], [-4.48, 2.225, 8.791], [-6.25, 3.849, 8.791], [-6.042, -4.812, 8.791], [-0.417, 1.323, 8.791], [-2.188, 2.947, 8.791], [-3.959, 4.571, 8.791], [-5.73, 6.195, 8.791], [-1.667, 5.293, 8.791], [-3.438, 6.917, 8.791], [-3.229, -1.744, 8.791], [-2.917, 9.262, 8.791], [-7.396, -4.511, 6.812], [-5.104, -3.789, 6.812], [-6.875, -2.165, 6.812], [-8.646, -0.541, 6.812], [-4.584, -1.444, 6.812], [-6.355, 0.18, 6.812], [-8.126, 1.804, 6.812], [-2.292, -0.722, 6.812], [-4.063, 0.902, 6.812], [-5.834, 2.526, 6.812], [-7.605, 4.15, 6.812], [0.0, 0.0, 6.812], [-1.771, 1.624, 6.812], [-3.542, 3.248, 6.812], [-5.313, 4.872, 6.812], [-1.25, 3.97, 6.812], [-3.021, 5.593, 6.812], [-4.792, 7.217, 6.812], [-2.5, 7.939, 6.812]]}}, {"contact_thickness": "6 planes", "contact_strains": [-0.0247, -0.0247], "area_A2": 95.0, "weight": 0.5, "values": {"electron_barrier_eV": 0.905, "hole_barrier_eV": -0.254, "work_function_of_slab_underside_eV": 5.249, "vacuum_level_change_on_adding_sheet_eV": -0.585, "rigid_work_of_separation_J_per_m2": 1.516, "spacing_between_outer_planes_A": 2.405}, "largest_force_eV_per_A": 0.02, "structure_from_learned_potential": {"cell_A": [[-1.979, 10.285, 0.0], [-7.917, -6.856, 0.0], [0.0, 0.0, 28.943]], "symbols": ["Te", "Pt", "Te", "Te", "Pt", "Te", "Te", "Pt", "Te", "Te", "Pt", "Te", "Te", "Pt", "Te", "Te", "Pt", "Te", "Te", "Pt", "Te", "Co", "Co", "Co", "Co", "Co", "Co", "Co", "Co", "Co", "Co", "Co", "Co", "Co", "Co", "Co", "Co", "Co", "Co", "Co", "Co", "Co", "Co", "Co", "Co", "Co", "Co", "Co", "Co", "Co", "Co", "Co", "Co", "Co", "Co", "Co", "Co", "Co", "Co", "Co", "Co", "Co", "Co", "Co", "Co", "Co", "Co", "Co", "Co", "Co", "Co", "Co", "Co", "Co", "Co", "Co", "Co", "Co", "Co", "Co", "Co", "Co", "Co", "Co", "Co", "Co", "Co", "Co", "Co", "Co", "Co", "Co", "Co", "Co", "Co", "Co", "Co", "Co", "Co", "Co", "Co", "Co", "Co", "Co", "Co", "Co", "Co", "Co", "Co", "Co", "Co", "Co", "Co", "Co", "Co", "Co", "Co", "Co", "Co", "Co", "Co", "Co", "Co", "Co", "Co", "Co", "Co", "Co", "Co", "Co", "Co", "Co", "Co", "Co", "Co"], "positions_A": [[-8.552, 3.128, 21.866], [-8.543, 5.415, 20.477], [-6.541, 4.236, 18.972], [-10.544, 6.555, 21.912], [-10.527, 8.837, 20.507], [-8.529, 7.7, 19.087], [-6.58, 6.533, 21.943], [-6.574, 8.84, 20.534], [-4.608, 7.713, 19.084], [-8.568, 10.0, 21.942], [-8.555, 12.258, 20.475], [-6.582, 11.1, 19.08], [-2.616, 6.546, 21.914], [-2.623, 8.845, 20.477], [-0.673, 7.687, 18.974], [-4.573, 9.989, 21.939], [-4.6, 12.264, 20.498], [-2.595, 11.159, 18.974], [-6.567, 13.416, 21.907], [-6.573, 15.704, 20.502], [-4.587, 14.554, 18.952], [-7.403, -4.512, 16.75], [-5.11, -3.779, 16.73], [-6.873, -2.164, 16.734], [-8.638, -0.535, 16.756], [-4.58, -1.443, 16.71], [-6.34, 0.182, 16.73], [-8.117, 1.81, 16.733], [-2.296, -0.733, 16.73], [-4.062, 0.901, 16.733], [-5.831, 2.535, 16.751], [-7.613, 4.155, 16.73], [0.0, -0.009, 16.732], [-1.768, 1.615, 16.756], [-3.54, 3.249, 16.75], [-5.321, 4.875, 16.757], [-1.251, 3.971, 16.752], [-3.021, 5.592, 16.752], [-4.793, 7.219, 16.733], [-2.491, 7.933, 16.75], [-7.813, -3.188, 14.82], [-5.521, -2.466, 14.82], [-7.292, -0.842, 14.82], [-9.063, 0.782, 14.82], [-5.0, -0.12, 14.82], [-6.771, 1.504, 14.82], [-8.542, 3.128, 14.82], [-2.708, 0.601, 14.82], [-4.48, 2.225, 14.82], [-6.25, 3.849, 14.82], [-6.042, -4.812, 14.82], [-0.417, 1.323, 14.82], [-2.188, 2.947, 14.82], [-3.959, 4.571, 14.82], [-5.73, 6.195, 14.82], [-1.667, 5.293, 14.82], [-3.438, 6.917, 14.82], [-3.229, -1.744, 14.82], [-2.917, 9.262, 14.82], [-7.396, -4.511, 12.847], [-5.104, -3.789, 12.847], [-6.875, -2.165, 12.847], [-8.646, -0.541, 12.847], [-4.584, -1.444, 12.847], [-6.355, 0.18, 12.847], [-8.126, 1.804, 12.847], [-2.292, -0.722, 12.847], [-4.063, 0.902, 12.847], [-5.834, 2.526, 12.847], [-7.605, 4.15, 12.847], [0.0, 0.0, 12.847], [-1.771, 1.624, 12.847], [-3.542, 3.248, 12.847], [-5.313, 4.872, 12.847], [-1.25, 3.97, 12.847], [-3.021, 5.593, 12.847], [-4.792, 7.217, 12.847], [-2.5, 7.939, 12.847], [-7.813, -3.188, 10.886], [-5.521, -2.466, 10.886], [-7.292, -0.842, 10.886], [-9.063, 0.782, 10.886], [-5.0, -0.12, 10.886], [-6.771, 1.504, 10.886], [-8.542, 3.128, 10.886], [-2.708, 0.601, 10.886], [-4.48, 2.225, 10.886], [-6.25, 3.849, 10.886], [-6.042, -4.812, 10.886], [-0.417, 1.323, 10.886], [-2.188, 2.947, 10.886], [-3.959, 4.571, 10.886], [-5.73, 6.195, 10.886], [-1.667, 5.293, 10.886], [-3.438, 6.917, 10.886], [-3.229, -1.744, 10.886], [-2.917, 9.262, 10.886], [-7.396, -4.511, 8.916], [-5.104, -3.789, 8.916], [-6.875, -2.165, 8.916], [-8.646, -0.541, 8.916], [-4.584, -1.444, 8.916], [-6.355, 0.18, 8.916], [-8.126, 1.804, 8.916], [-2.292, -0.722, 8.916], [-4.063, 0.902, 8.916], [-5.834, 2.526, 8.916], [-7.605, 4.15, 8.916], [0.0, 0.0, 8.916], [-1.771, 1.624, 8.916], [-3.542, 3.248, 8.916], [-5.313, 4.872, 8.916], [-1.25, 3.97, 8.916], [-3.021, 5.593, 8.916], [-4.792, 7.217, 8.916], [-2.5, 7.939, 8.916], [-7.813, -3.188, 7.0], [-5.521, -2.466, 7.0], [-7.292, -0.842, 7.0], [-9.063, 0.782, 7.0], [-5.0, -0.12, 7.0], [-6.771, 1.504, 7.0], [-8.542, 3.128, 7.0], [-2.708, 0.601, 7.0], [-4.48, 2.225, 7.0], [-6.25, 3.849, 7.0], [-6.042, -4.812, 7.0], [-0.417, 1.323, 7.0], [-2.188, 2.947, 7.0], [-3.959, 4.571, 7.0], [-5.73, 6.195, 7.0], [-1.667, 5.293, 7.0], [-3.438, 6.917, 7.0], [-3.229, -1.744, 7.0], [-2.917, 9.262, 7.0]]}, "structure_after_dft": {"cell_A": [[-1.979, 10.285, 0.0], [-7.917, -6.856, 0.0], [0.0, 0.0, 28.943]], "symbols": ["Te", "Pt", "Te", "Te", "Pt", "Te", "Te", "Pt", "Te", "Te", "Pt", "Te", "Te", "Pt", "Te", "Te", "Pt", "Te", "Te", "Pt", "Te", "Co", "Co", "Co", "Co", "Co", "Co", "Co", "Co", "Co", "Co", "Co", "Co", "Co", "Co", "Co", "Co", "Co", "Co", "Co", "Co", "Co", "Co", "Co", "Co", "Co", "Co", "Co", "Co", "Co", "Co", "Co", "Co", "Co", "Co", "Co", "Co", "Co", "Co", "Co", "Co", "Co", "Co", "Co", "Co", "Co", "Co", "Co", "Co", "Co", "Co", "Co", "Co", "Co", "Co", "Co", "Co", "Co", "Co", "Co", "Co", "Co", "Co", "Co", "Co", "Co", "Co", "Co", "Co", "Co", "Co", "Co", "Co", "Co", "Co", "Co", "Co", "Co", "Co", "Co", "Co", "Co", "Co", "Co", "Co", "Co", "Co", "Co", "Co", "Co", "Co", "Co", "Co", "Co", "Co", "Co", "Co", "Co", "Co", "Co", "Co", "Co", "Co", "Co", "Co", "Co", "Co", "Co", "Co", "Co", "Co", "Co", "Co", "Co", "Co"], "positions_A": [[-8.55, 3.126, 22.119], [-8.553, 5.419, 20.721], [-6.573, 4.26, 19.261], [-10.533, 6.569, 22.139], [-10.531, 8.837, 20.731], [-8.539, 7.71, 19.333], [-6.575, 6.531, 22.162], [-6.571, 8.84, 20.766], [-4.61, 7.7, 19.333], [-8.569, 9.997, 22.161], [-8.543, 12.266, 20.72], [-6.565, 11.108, 19.332], [-2.624, 6.544, 22.139], [-2.618, 8.834, 20.721], [-0.641, 7.703, 19.26], [-4.57, 9.991, 22.162], [-4.593, 12.27, 20.731], [-2.603, 11.128, 19.26], [-6.556, 13.405, 22.139], [-6.569, 15.696, 20.731], [-4.592, 14.554, 19.224], [-7.404, -4.504, 16.876], [-5.102, -3.794, 16.866], [-6.874, -2.171, 16.893], [-8.642, -0.533, 16.886], [-4.584, -1.443, 16.855], [-6.36, 0.18, 16.866], [-8.135, 1.81, 16.886], [-2.289, -0.717, 16.866], [-4.068, 0.903, 16.893], [-5.824, 2.529, 16.876], [-7.605, 4.139, 16.886], [0.01, 0.005, 16.886], [-1.766, 1.616, 16.886], [-3.537, 3.249, 16.888], [-5.322, 4.872, 16.886], [-1.254, 3.973, 16.888], [-3.022, 5.588, 16.888], [-4.788, 7.222, 16.893], [-2.502, 7.929, 16.876], [-7.813, -3.188, 14.916], [-5.521, -2.466, 14.916], [-7.292, -0.842, 14.916], [-9.063, 0.782, 14.916], [-5.0, -0.12, 14.916], [-6.771, 1.504, 14.916], [-8.542, 3.128, 14.916], [-2.708, 0.601, 14.916], [-4.48, 2.225, 14.916], [-6.25, 3.849, 14.916], [-6.042, -4.812, 14.916], [-0.417, 1.323, 14.916], [-2.188, 2.947, 14.916], [-3.959, 4.571, 14.916], [-5.73, 6.195, 14.916], [-1.667, 5.293, 14.916], [-3.438, 6.917, 14.916], [-3.229, -1.744, 14.916], [-2.917, 9.262, 14.916], [-7.396, -4.511, 12.821], [-5.104, -3.789, 12.821], [-6.875, -2.165, 12.821], [-8.646, -0.541, 12.821], [-4.584, -1.444, 12.821], [-6.355, 0.18, 12.821], [-8.126, 1.804, 12.821], [-2.292, -0.722, 12.821], [-4.063, 0.902, 12.821], [-5.834, 2.526, 12.821], [-7.605, 4.15, 12.821], [0.0, 0.0, 12.821], [-1.771, 1.624, 12.821], [-3.542, 3.248, 12.821], [-5.313, 4.872, 12.821], [-1.25, 3.97, 12.821], [-3.021, 5.593, 12.821], [-4.792, 7.217, 12.821], [-2.5, 7.939, 12.821], [-7.813, -3.188, 10.834], [-5.521, -2.466, 10.834], [-7.292, -0.842, 10.834], [-9.063, 0.782, 10.834], [-5.0, -0.12, 10.834], [-6.771, 1.504, 10.834], [-8.542, 3.128, 10.834], [-2.708, 0.601, 10.834], [-4.48, 2.225, 10.834], [-6.25, 3.849, 10.834], [-6.042, -4.812, 10.834], [-0.417, 1.323, 10.834], [-2.188, 2.947, 10.834], [-3.959, 4.571, 10.834], [-5.73, 6.195, 10.834], [-1.667, 5.293, 10.834], [-3.438, 6.917, 10.834], [-3.229, -1.744, 10.834], [-2.917, 9.262, 10.834], [-7.396, -4.511, 8.743], [-5.104, -3.789, 8.743], [-6.875, -2.165, 8.743], [-8.646, -0.541, 8.743], [-4.584, -1.444, 8.743], [-6.355, 0.18, 8.743], [-8.126, 1.804, 8.743], [-2.292, -0.722, 8.743], [-4.063, 0.902, 8.743], [-5.834, 2.526, 8.743], [-7.605, 4.15, 8.743], [0.0, 0.0, 8.743], [-1.771, 1.624, 8.743], [-3.542, 3.248, 8.743], [-5.313, 4.872, 8.743], [-1.25, 3.97, 8.743], [-3.021, 5.593, 8.743], [-4.792, 7.217, 8.743], [-2.5, 7.939, 8.743], [-7.813, -3.188, 6.789], [-5.521, -2.466, 6.789], [-7.292, -0.842, 6.789], [-9.063, 0.782, 6.789], [-5.0, -0.12, 6.789], [-6.771, 1.504, 6.789], [-8.542, 3.128, 6.789], [-2.708, 0.601, 6.789], [-4.48, 2.225, 6.789], [-6.25, 3.849, 6.789], [-6.042, -4.812, 6.789], [-0.417, 1.323, 6.789], [-2.188, 2.947, 6.789], [-3.959, 4.571, 6.789], [-5.73, 6.195, 6.789], [-1.667, 5.293, 6.789], [-3.438, 6.917, 6.789], [-3.229, -1.744, 6.789], [-2.917, 9.262, 6.789]]}}], "notes_on_the_results": {"notes": ["in the slab's own method the sheet's valence edge lies at −0.07 eV from the Fermi level, so with 0.1 eV of smearing holes enter that band and hold the Fermi level there; the hole barrier uses HSE06's edge with its spin–orbit shift, which lies at +0.33 eV from that one", "a negative hole barrier means that there is none, and its size is overstated, by up to 0.33 eV, since in the slab's own method, which has no spin–orbit coupling, that band begins to fill so much later", "the sheet is chemically bound, by over 1 J/m², so mixed states may lie in its gap, and the barriers only say where the free sheet's edges would lie"]}, "run_times": ["starting structure from the learned potential PET-MAD, 2 runs (116 to 135 atoms): 108 to 117 s each on 16 vCPUs (AMD EPYC).", "r²SCAN+rVV10 relaxation in our DFT code, 2 runs (116 to 135 atoms): 3,742 to 6,356 s each on 60 vCPUs (Intel Xeon).", "r²SCAN+rVV10 single point in our DFT code, 2 runs (116 to 135 atoms): 3,084 to 7,303 s each on 60 vCPUs (AMD EPYC).", "r²SCAN+rVV10 single points on the whole and its two parts in our DFT code, 2 runs (116 to 135 atoms): 2,195 to 3,956 s each on 60 vCPUs (Intel Xeon)."]}